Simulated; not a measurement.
{"formula": "MnSnSb2O8", "space_group": "Cmmm", "property": "surface energy and work function", "of": {"face": "(1 1 0)", "terminations": ["2 O, with 2 Sb at 0.89 Å beneath it as cut", "2 O, with MnSn at 0.96 Å beneath it as cut"]}, "method": {"name": "r²SCAN on a slab", "program": "dft", "known_error": "In our r²SCAN tests on four faces of Fe and Ni, work functions were 0.25 to 1.0 eV too low, and Fe's mean surface energy matched measurement; other magnets' are untested."}, "notes": ["The slab was started in the crystal's magnetic order, and no other was tried at the face.", "The surface stress is rough: in our test on one face of a metal, it went from 0.8 to 1.9 N/m with the mesh and the thickness.", "The moments are sizes, for each element's outermost atoms, however deep those lie. Each is within a sphere whose radius is about 0.4 of its atom's shortest bond, so a change in that bond at the face changes the value by that alone.", "The cut breaks 6.7 Sb–O (1.96 Å), 3.3 Mn–O (2.15 Å) and 3.3 Sn–O (2.13 Å) bonds per nm², for the two new faces together.", "The slab's two sides differ, so its energy and stress are their means, and any pair of numbers is in the order of the terminations.", "The slab's atoms weren't shaken in DFT, so any distortion that orders the orbitals at the face may have been missed. In our tests with a U on six faces whose ions have a choice of orbitals, shaking lowered two surface energies, by 12 and 23%.", "The slab is bare and stoichiometric. A learned potential (PET-OMat) chose its cut and starting positions, from which r²SCAN relaxed it, with its middle held. A reconstruction may have been missed, and no other thickness was tried.", "The values leave out spin–orbit coupling.", "The remaining notes are on the crystal's structure and ground state.", "Without a U, r²SCAN can turn an insulating oxide or halide with moments into a metal.", "r²SCAN can give a metal moments that are too large, or that the real one lacks, and can choose the wrong order."], "caution": "Some of these results are doubtful; see the notes after them.", "structure": {"cell": {"a": 6.581, "b": 6.856, "c": 6.318}, "sites": [["Mn", "2a", 0, 0, 0], ["Sn", "2d", 0, 0, 0.5], ["Sb", "4l", 0, 0.5, 0.2463], ["O", "4i", 0, 0.3141, 0], ["O", "4j", 0, 0.3108, 0.5], ["O", "8o", 0.2023, 0, 0.2564]], "relaxed_in": "r²SCAN", "starting_structure": "a calculated one from the Alexandria database", "slab": {"atoms": 48, "thickness_A": 19.0, "surface_cell": {"a": 4.75, "b": 6.32, "gamma": 90.0}}}, "values": {"mean_surface_energy_J_per_m2": 1.31, "work_function_eV": [5.67, 6.28], "mean_tensile_surface_stress_averaged_over_directions_N_per_m": 1.4, "outer_atoms_move_out_from_slab_middle_A": [{"O": 0.12}, {"O": -0.04}], "moment_within_spheres_of_topmost_atoms_μB": [{"Mn": 4.03}, {"Mn": 3.19}], "their_moment_within_spheres_in_the_crystal_μB": [{"Mn": 4.06}, {"Mn": 4.06}]}, "ground_state": {"method": "r²SCAN", "program": "dft", "energy_above_hull_meV_per_atom": 28, "magnetic_order": "antiferromagnetic"}, "notes_on_the_results": {"notes": ["In r²SCAN+U (U = 1.7 eV on Mn) the crystal is a metal. Here it's relaxed and cut without the U, which our slabs keep only for closed shells, or for magnets with a clear gap. The slab's d or f electrons may still have settled in other orbitals than the crystal's, which isn't checked directly."]}, "run_times": {"this_property": ["The learned potential PET-OMat, first guess at the structure, which DFT may not use (24 atoms): 9 s on 4 vCPUs (AMD EPYC).", "The learned potential PET-OMat, screening and relaxations of candidate slabs, 4 runs: from 1.8 min (at most 96 atoms, 1 face) to 5.2 min (at most 96 atoms, 10 faces) on 16 vCPUs (AMD EPYC), summing to 13 min.", "r²SCAN relaxation in a fixed cell, 5 runs (spin-polarised, cell with vacuum): from 2.0 min (48 atoms, 32 k-points, 5 steps) to 6.5 min (48 atoms, 32 k-points, 13 steps) on 16 vCPUs (AMD EPYC), summing to 16 min.", "r²SCAN single point, 8 runs (spin-polarised): from 51 s (24 atoms, 792 k-points) to 3.6 min (48 atoms, 72 k-points, cell with vacuum) on 16 vCPUs (AMD EPYC), summing to 18 min.", "Together these used 12 vCPU-hours.", "These runs were for 5 cuts of its faces together."]}}